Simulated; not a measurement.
{"material": "Mo₃Ga on Si(110)", "family": "metallic compounds on silicon and germanium", "design": {"semiconductor": "Si", "face": "(110)", "contact": "Mo3Ga"}, "name": "Mo₃Ga on Si(110)", "semiconductor": "Si", "semiconductor_face": "(110)", "contact": "Mo3Ga", "contact_structure": "relaxed from COD 4003990", "contact_space_group": "Pm-3n", "spin": "none, so any magnetic order is left out", "terminating_element": null, "segregated_element": null, "method": "Periodic cells of alternating semiconductor and contact, each with two interfaces and its own orientation of the contact, which takes the strain. The learned potential PET-MAD chose each cell's endings and arrangement. Our DFT code then relaxed all but the semiconductor's middle in r²SCAN (PAW, 480 eV). A barrier joins r²SCAN's Fermi level to the bulk's HSE06 band edges through the electrostatic potential in that middle, with spin–orbit coupling in the valence edge. It and the interface energy are means of the cell's two interfaces. The interface energy is against the bulk semiconductor and the strained contact, whose strain energy is the learned potential's, at the chemical potentials given, which are in the middle of any range that is left free, and against the pure element for any added atoms. That with no reservoir has each cell at the potentials that favour it least, of those that the two crystals allow. A relaxation has settled once its forces are under 0.12 eV/Å and the next step promises under 0.03 eV, or once they are under 0.35 eV/Å and two steps have gained under 0.03 eV.", "check_against_measurements": {"summary": "This method failed its comparison with measurements on such contacts. Against published barriers of 12 compound contacts on Si and Ge, half of them sputtered nitrides and most with one reading, it was 0.30 eV off (root mean square). The difference between two contacts was 0.36 eV off, which is worse than the 0.26 eV of predicting none, and had the right sign in only 7 of 18 pairs that differ by 0.2 eV or more. Three of the nitrides, including the worst miss, had an amorphous layer at the interface, which the calculation lacks, but it fails without them too. SiGe and interface energies are unchecked. So these values are this method's, and aren't known to be a real contact's.", "properties": {}}, "notes": ["every interface is clean and at 0 K; the search lets the outer 3 to 4 Å of each crystal mix, which for a reactive metal can take up most or all of the contact, as that may be only 11 Å thick", "the search is short and can miss the lowest arrangement, and the barriers have no image lowering or band bending", "the k-mesh is shifted to leave out the zone's centre, so states at a band's very edge aren't sampled; a negative barrier means that the Fermi level lies in the band, and its size is rough", "VASP supplied the band edges' small steps from the k-mesh to the true extrema, and the spin–orbit shift"], "caution": "Some of these results are doubtful; see the notes after them.", "electron_barrier_eV": 0.42, "hole_barrier_eV": 0.7, "hse06_band_gap_eV": 1.12, "interface_energy_J_per_m2": 1.04, "interface_energy_with_no_reservoir_J_per_m2": 1.3, "values_are": "means over the cells", "cells_without_a_result": 0, "barrier_standard_error_eV": 0.14, "barrier_standard_error_is": "from the 0.14 eV by which such a contact's cells usually scatter", "chemical_potentials_against_the_elements_eV": {"Si": 0.0, "Mo": -0.13, "Ga": -0.38}, "cells": [{"contact_face": "(110)", "contact_strains_percent": [-4.6, -4.6], "area_angstrom2": 62.8, "formula": "Ga12Mo52Si78", "electron_barrier_eV": 0.42, "hole_barrier_eV": 0.7, "interface_energy_J_per_m2": 1.04, "rough_electron_barriers_at_the_semiconductors_upper_and_lower_faces_from_the_field_in_its_middle_eV": [0.55, 0.28], "depth_of_the_deepest_atom_whose_bonding_differs_from_the_bulks_angstrom": 4.1, "k_mesh": [4, 4, 1], "largest_force_eV_per_angstrom": 0.213, "relaxation_settled": true, "thickest_mixed_layer_angstrom": 2.3, "contact_atoms": 64, "contact_atoms_over_3.6_angstrom_from_the_semiconductors": 36, "structure_from_the_learned_potential": {"lattice_angstrom": [[3.846, 5.44, 0.0], [-7.693, 5.44, 0.0], [3.625, -1.877, 37.765]], "species": ["Ga", "Ga", "Ga", "Ga", "Mo", "Mo", "Mo", "Mo", "Mo", "Mo", "Mo", "Mo", "Mo", "Mo", "Mo", "Mo", "Si", "Si", "Si", "Si", "Si", "Si", "Si", "Mo", "Si", "Si", "Mo", "Si", "Si", "Si", "Si", "Si", "Si", "Si", "Si", "Si", "Si", "Si", "Si", "Si", "Si", "Si", "Si", "Si", "Si", "Si", "Si", "Si", "Si", "Si", "Si", "Si", "Si", "Si", "Si", "Si", "Si", "Si", "Si", "Si", "Si", "Si", "Si", "Si", "Si", "Si", "Si", "Si", "Si", "Si", "Si", "Si", "Si", "Si", "Si", "Si", "Si", "Si", "Si", "Si", "Si", "Si", "Si", "Si", "Si", "Si", "Si", "Si", "Mo", "Si", "Si", "Si", "Si", "Mo", "Si", "Si", "Si", "Si", "Mo", "Mo", "Mo", "Mo", "Mo", "Mo", "Mo", "Mo", "Mo", "Mo", "Mo", "Mo", "Ga", "Ga", "Ga", "Ga", "Mo", "Mo", "Mo", "Mo", "Mo", "Mo", "Mo", "Mo", "Mo", "Mo", "Mo", "Mo", "Ga", "Ga", "Ga", "Ga", "Mo", "Mo", "Mo", "Mo", "Mo", "Mo", "Mo", "Mo", "Mo", "Mo", "Mo", "Mo"], "cartesian_positions_angstrom": [[-5.88, 6.113, -15.042], [1.836, 4.785, -15.03], [-2.027, 7.493, -15.019], [-2.025, 3.392, -15.031], [-0.578, 1.343, -14.125], [-3.448, 9.564, -14.062], [-4.448, 4.086, -14.132], [0.382, 6.799, -14.122], [1.834, 2.726, -13.309], [-3.971, 6.762, -13.27], [-0.08, 4.106, -13.235], [-2.028, 5.408, -13.246], [-2.5, 2.747, -12.346], [2.314, 5.399, -12.16], [-6.281, 5.599, -12.0], [-1.619, 8.124, -12.291], [-0.118, 2.104, -11.683], [-4.012, 8.787, -11.552], [-3.964, 4.623, -11.573], [-0.13, 6.179, -11.544], [1.053, 3.965, -10.719], [-5.543, 7.309, -10.202], [-2.7, 6.527, -10.953], [-1.392, 4.204, -10.526], [-1.831, 1.592, -10.007], [-5.887, 3.959, -10.141], [-3.809, 2.9, -9.552], [-3.042, 5.526, -8.941], [-0.616, 6.012, -8.982], [-3.823, 9.519, -7.865], [-0.141, 0.002, -9.852], [-5.744, 8.117, -7.905], [-1.881, 8.086, -7.783], [0.013, 4.086, -7.734], [-1.949, 2.752, -7.643], [-3.846, 4.053, -7.293], [-1.887, 6.819, -5.771], [-5.814, 6.872, -5.848], [-1.904, 1.308, -5.782], [-3.876, 5.587, -5.612], [0.023, -0.041, -5.846], [0.005, 5.412, -5.774], [-3.846, 4.08, -3.846], [-3.846, 9.519, -3.846], [0.0, 4.08, -3.846], [-1.923, 8.159, -3.846], [1.923, 2.72, -3.846], [-1.923, 2.72, -3.846], [-1.923, 6.8, -1.923], [-5.77, 6.8, -1.923], [-1.923, 1.36, -1.923], [-3.846, 5.44, -1.923], [0.0, 0.0, -1.923], [0.0, 5.44, -1.923], [-3.846, 4.08, 0.0], [-3.846, 9.519, 0.0], [0.0, 4.08, 0.0], [-1.923, 8.159, 0.0], [1.923, 2.72, 0.0], [-1.923, 2.72, 0.0], [-1.923, 6.8, 1.923], [-5.77, 6.8, 1.923], [-1.923, 1.36, 1.923], [-3.846, 5.44, 1.923], [0.0, 0.0, 1.923], [0.0, 5.44, 1.923], [-3.846, 4.08, 3.846], [-3.846, 9.519, 3.846], [0.0, 4.08, 3.846], [-1.923, 8.159, 3.846], [1.923, 2.72, 3.846], [-1.923, 2.72, 3.846], [-1.942, 6.808, 5.829], [-5.754, 6.795, 5.8], [-1.934, 1.375, 5.758], [-3.85, 5.444, 5.732], [-0.014, 0.043, 5.721], [0.0, 5.451, 5.778], [-3.872, 4.028, 7.584], [-3.891, 9.573, 7.632], [-1.896, 2.741, 7.673], [0.04, 4.077, 7.689], [-2.014, 8.186, 7.791], [-5.755, 8.082, 7.807], [-3.971, 5.347, 9.465], [-3.94, 10.83, 9.619], [-1.898, 1.533, 9.668], [0.224, 5.392, 9.654], [-3.713, 8.139, 9.88], [-5.856, 6.661, 9.944], [-1.954, 6.03, 10.515], [1.655, 3.702, 10.557], [-1.385, 8.572, 10.57], [-2.85, 3.533, 11.026], [-0.423, 2.872, 12.013], [-4.105, 9.706, 12.002], [-4.191, 5.55, 12.105], [-0.239, 7.002, 12.142], [-5.686, 7.52, 12.419], [1.179, 5.002, 12.682], [-2.676, 7.697, 12.652], [-1.795, 4.892, 12.839], [-0.321, 0.855, 13.705], [-4.182, 3.574, 13.747], [-6.104, 4.921, 13.754], [-2.229, 2.211, 13.765], [0.205, 3.594, 14.506], [-4.679, 8.96, 14.494], [-3.688, 6.331, 14.553], [-0.808, 6.296, 14.619], [-6.09, 6.984, 15.48], [1.606, 5.59, 15.486], [-2.265, 8.32, 15.496], [-2.231, 4.267, 15.51], [-3.697, 10.357, 16.357], [0.167, 7.661, 16.4], [-0.794, 2.206, 16.386], [-4.655, 4.94, 16.387], [-4.172, 7.648, 17.294], [-0.316, 4.932, 17.3], [1.601, 3.567, 17.293], [-2.244, 6.294, 17.306], [2.086, 6.296, 18.188], [-1.763, 9.014, 18.196], [-6.576, 6.283, 18.184], [-2.72, 3.581, 18.21], [-4.169, 9.69, 19.104], [-0.319, 6.974, 19.114], [-0.32, 2.891, 19.112], [-4.167, 5.613, 19.115], [-5.615, 7.645, 20.016], [-1.758, 4.939, 20.033], [1.123, 4.934, 20.024], [-2.724, 7.655, 20.024], [-6.093, 4.929, 20.922], [-2.245, 2.209, 20.924], [-0.325, 0.845, 20.927], [-4.166, 3.572, 20.926], [0.16, 3.575, 21.83], [-3.681, 6.291, 21.84], [-4.656, 9.004, 21.824], [-0.792, 6.313, 21.859]]}, "structure_relaxed_in_r2scan": {"lattice_angstrom": [[3.846, 5.44, 0.0], [-7.693, 5.44, 0.0], [3.533, -1.611, 38.195]], "species": ["Ga", "Ga", "Ga", "Ga", "Mo", "Mo", "Mo", "Mo", "Mo", "Mo", "Mo", "Mo", "Mo", "Mo", "Mo", "Mo", "Si", "Si", "Si", "Si", "Si", "Si", "Si", "Mo", "Si", "Si", "Mo", "Si", "Si", "Si", "Si", "Si", "Si", "Si", "Si", "Si", "Si", "Si", "Si", "Si", "Si", "Si", "Si", "Si", "Si", "Si", "Si", "Si", "Si", "Si", "Si", "Si", "Si", "Si", "Si", "Si", "Si", "Si", "Si", "Si", "Si", "Si", "Si", "Si", "Si", "Si", "Si", "Si", "Si", "Si", "Si", "Si", "Si", "Si", "Si", "Si", "Si", "Si", "Si", "Si", "Si", "Si", "Si", "Si", "Si", "Si", "Si", "Si", "Mo", "Si", "Si", "Si", "Si", "Mo", "Si", "Si", "Si", "Si", "Mo", "Mo", "Mo", "Mo", "Mo", "Mo", "Mo", "Mo", "Mo", "Mo", "Mo", "Mo", "Ga", "Ga", "Ga", "Ga", "Mo", "Mo", "Mo", "Mo", "Mo", "Mo", "Mo", "Mo", "Mo", "Mo", "Mo", "Mo", "Ga", "Ga", "Ga", "Ga", "Mo", "Mo", "Mo", "Mo", "Mo", "Mo", "Mo", "Mo", "Mo", "Mo", "Mo", "Mo"], "cartesian_positions_angstrom": [[-5.764, 5.826, -15.213], [1.937, 4.474, -15.254], [-1.943, 7.2, -15.202], [-1.943, 3.104, -15.211], [-0.499, 1.037, -14.317], [-3.338, 9.297, -14.246], [-4.355, 3.764, -14.256], [0.485, 6.493, -14.325], [1.908, 2.452, -13.484], [-3.872, 6.486, -13.34], [0.003, 3.831, -13.459], [-1.926, 5.162, -13.361], [-2.426, 2.425, -12.503], [2.433, 5.112, -12.162], [-6.189, 5.272, -12.154], [-1.436, 7.764, -12.443], [-0.04, 1.795, -11.938], [-3.817, 8.581, -11.872], [-3.828, 4.376, -11.688], [0.001, 5.84, -11.643], [1.136, 3.57, -10.887], [-6.179, 7.036, -9.693], [-4.214, 6.595, -10.753], [-1.305, 3.853, -10.731], [-1.756, 1.368, -10.139], [-5.92, 3.47, -10.327], [-3.721, 2.687, -9.669], [-3.006, 5.254, -9.344], [-0.708, 5.826, -9.221], [-3.8, 9.438, -7.823], [-0.004, -0.251, -9.916], [-5.812, 8.165, -7.693], [-1.792, 8.121, -7.795], [-0.083, 4.085, -7.696], [-1.969, 2.643, -7.686], [-3.786, 4.098, -7.44], [-1.88, 6.842, -5.795], [-5.823, 6.82, -5.764], [-1.927, 1.303, -5.77], [-3.848, 5.561, -5.673], [-0.004, -0.058, -5.835], [-0.02, 5.419, -5.748], [-3.846, 4.08, -3.846], [-3.846, 9.519, -3.846], [0.0, 4.08, -3.846], [-1.923, 8.159, -3.846], [1.923, 2.72, -3.846], [-1.923, 2.72, -3.846], [-1.923, 6.8, -1.923], [-5.77, 6.8, -1.923], [-1.923, 1.36, -1.923], [-3.846, 5.44, -1.923], [0.0, 0.0, -1.923], [0.0, 5.44, -1.923], [-3.846, 4.08, 0.0], [-3.846, 9.519, 0.0], [0.0, 4.08, 0.0], [-1.923, 8.159, 0.0], [1.923, 2.72, 0.0], [-1.923, 2.72, 0.0], [-1.923, 6.8, 1.923], [-5.77, 6.8, 1.923], [-1.923, 1.36, 1.923], [-3.846, 5.44, 1.923], [0.0, 0.0, 1.923], [0.0, 5.44, 1.923], [-3.846, 4.08, 3.846], [-3.846, 9.519, 3.846], [0.0, 4.08, 3.846], [-1.923, 8.159, 3.846], [1.923, 2.72, 3.846], [-1.923, 2.72, 3.846], [-1.936, 6.816, 5.85], [-5.743, 6.837, 5.834], [-1.936, 1.348, 5.738], [-3.854, 5.473, 5.709], [0.014, 0.046, 5.726], [-0.006, 5.435, 5.748], [-3.86, 4.071, 7.544], [-3.886, 9.619, 7.666], [-1.942, 2.695, 7.633], [-0.007, 4.024, 7.61], [-1.976, 8.212, 7.824], [-5.738, 8.129, 7.857], [-3.976, 5.114, 9.595], [-3.981, 10.934, 9.638], [-2.024, 1.544, 9.666], [0.152, 5.334, 9.501], [-3.925, 8.348, 10.033], [-5.76, 6.573, 10.104], [-1.944, 5.779, 10.594], [1.473, 3.845, 10.775], [-1.391, 8.252, 10.283], [-2.966, 3.395, 11.264], [-0.428, 2.861, 12.214], [-4.161, 9.693, 12.183], [-4.226, 5.505, 12.294], [-0.243, 6.91, 12.33], [-5.704, 7.489, 12.554], [1.2, 4.999, 12.982], [-2.653, 7.648, 12.57], [-1.788, 4.885, 12.971], [-0.328, 0.813, 13.878], [-4.203, 3.537, 13.947], [-6.13, 4.863, 13.92], [-2.225, 2.185, 13.964], [0.195, 3.551, 14.727], [-4.654, 8.888, 14.657], [-3.661, 6.328, 14.709], [-0.822, 6.282, 14.815], [-6.082, 6.948, 15.68], [1.606, 5.547, 15.709], [-2.26, 8.296, 15.734], [-2.236, 4.248, 15.707], [-3.692, 10.332, 16.569], [0.175, 7.641, 16.614], [-0.804, 2.167, 16.61], [-4.645, 4.921, 16.596], [-4.172, 7.622, 17.513], [-0.315, 4.9, 17.511], [1.608, 3.534, 17.521], [-2.248, 6.262, 17.513], [2.083, 6.27, 18.409], [-1.754, 8.986, 18.414], [-6.576, 6.255, 18.394], [-2.717, 3.54, 18.423], [-4.16, 9.669, 19.33], [-0.32, 6.942, 19.338], [-0.32, 2.858, 19.342], [-4.168, 5.578, 19.337], [-5.608, 7.616, 20.244], [-1.758, 4.911, 20.262], [1.126, 4.892, 20.265], [-2.728, 7.619, 20.248], [-6.092, 4.9, 21.161], [-2.242, 2.18, 21.168], [-0.321, 0.817, 21.173], [-4.155, 3.541, 21.156], [0.168, 3.544, 22.064], [-3.684, 6.256, 22.069], [-4.659, 8.962, 22.061], [-0.795, 6.262, 22.077]]}}], "notes_on_the_results": {"notes": ["in its cell the two crystals have mixed, so the interface isn't abrupt: the barrier there is that of the mixed layer found, and not of the contact's own crystal and face, and the interface energy includes the heat of that reaction, as far as this thin cell and short search let it go", "the search could add or remove atoms at the chemical potentials given, as if from a reservoir, and the interface energy includes what that gained; had the two crystals been their only source, with pure elements left over, the same cells would give 1.30 J/m², or less if those elements reacted in turn"]}, "run_times": ["structure search with the learned potential PET-MAD (142 atoms): 642 s on 16 vCPUs (Intel Xeon).", "r²SCAN relaxation in our DFT code (142 atoms): 520 s on 16 vCPUs (AMD EPYC).", "r²SCAN single point in our DFT code (142 atoms): 573 s on 16 vCPUs (AMD EPYC)."]}